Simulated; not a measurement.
{"formula": "KBeScS3", "space_group": "Cmcm", "property": "band gap", "method": {"name": "HSE06, without phonons or spin–orbit coupling, but for the values that name the coupling", "program": "dft", "known_error": "In our tests on 150 semiconductors to which it gave 1 to 4 eV, HSE06 missed the measured gap by 0.3 eV on average, and was up to about 1 eV too narrow in ionic ones."}, "notes": ["Coordinates of k are in the reciprocal axes of the conventional cell."], "structure": {"cell": {"a": 3.691, "b": 14.04, "c": 9.877}, "sites": [["K", "4c", 0, 0.2588, 0.25], ["Be", "4c", 0, 0.5376, 0.25], ["Sc", "4a", 0, 0, 0], ["S", "4c", 0, 0.9464, 0.25], ["S", "8f", 0, 0.3834, 0.5715]], "relaxed_in": "r²SCAN", "starting_structure": "a calculated one from the Open Quantum Materials Database"}, "values": {"band_gap_eV": 3.09, "gap_type": "indirect", "valence_top_at": "Γ", "conduction_bottom_at": "zone-boundary point k = (0, 1, 0)", "least_direct_gap_eV": 3.17, "least_direct_gap_at": "zone-boundary point k = (0, 1, 0)", "band_gap_with_spin_orbit_eV": 3.08}, "ground_state": {"method": "r²SCAN", "program": "dft", "energy_above_hull_meV_per_atom": 11, "band_gap_eV": 2.4, "magnetic_order": "none"}, "notes_on_the_results": {"notes": ["The gap with spin–orbit coupling is HSE06's, less the 0.01 eV that the coupling takes from the gap in r²SCAN on this structure."]}, "run_times": {"this_property": ["HSE06 single point (12 atoms, 48 k-points): 14 s on 16 vCPUs (Intel Xeon).", "r²SCAN+SOC single point with band energies (12 atoms, 48 k-points, with a search for the band edges over many further k-points): 18 s on 16 vCPUs (Intel Xeon).", "Together these used 8.5 vCPU-minutes.", "Of these, the runs added for a study of the band edges with spin–orbit coupling (methods run: r²SCAN+SOC) used 4.8 vCPU-minutes.", "A calculation may also rest on runs that weren't added for it."]}}